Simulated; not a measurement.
{"title": "GeH₂(g) + H* → GeH₃*, at a surface Si atom at a step's edge on H-covered Si(001)-2×1 with unrebonded SB steps", "sort": "insertion in a surface bond", "process": "epitaxy on Si from the vapour, or its doping, pretreatment or contamination", "equation": "GeH₂(g) + H* → GeH₃*", "surface": "H-covered Si(001)-2×1 with unrebonded SB steps: a strip of the top layer, three dimers long, that repeats every eight surface spacings. The steps cross its dimer rows, and each atom of their edges keeps a dangling bond. Each dangling bond bears H. The site is a surface Si atom at a step's edge. In the equation, * marks a group on the surface.", "molecules": ["germylene"], "series": [{"series": "insertion in a surface bond, as the face changes (reaction: GeH₂(g) + H* → GeH₃*; crystal: Si; cover of the other sites: H)", "what_changes": "the face", "here": "(001)-2×1 with unrebonded SB steps, at a surface Si atom at a step's edge"}, {"series": "insertion in a surface bond, as the reaction changes (crystal: Si; face: (001)-2×1 with unrebonded SB steps; cover of the other sites: H; at a surface Si atom at a step's edge)", "what_changes": "the reaction", "here": "GeH₂(g) + H* → GeH₃*"}], "method": {"slab": "The slab has 7 atomic layers, and was built at the bulk's r²SCAN+rVV10 lattice constants. Its lowest two layers are held, as is the underside's ending of H. The top's reconstruction and cover were chosen, and weren't tested against others. For this record DFT relaxed all but the 128 held atoms of the slab's 304 (Si₂₀₄H₁₀₀), in a periodic cell of 15.37 by 30.75 Å at 90° (4.73 nm²) that is 25 Å high.", "dft": "Plane-wave PAW DFT in our DFT code, with a cutoff of 510 eV (around which the plane waves fade out), the single k-point (0.25, 0.25), Gaussian smearing of 0.02 eV and a dipole correction. Each gas is one molecule in a box, at the same cutoff. Structures were converged on r²SCAN+rVV10's own forces, to 0.03 eV/Å unless a doubt says otherwise, by our optimiser, in which a learned potential only chooses the next point. Each energy is then a single point with a search for lower electronic states, magnetic ones included. The values in HSE06-D3(BJ), rev-vdW-DF2, RPBE and ωB97M-V are such single points on r²SCAN+rVV10's structures, and not those methods' own minima or saddles. RPBE has no dispersion term, so can put a state that dispersion binds, as it does a large adsorbed molecule, far too high.", "search": "Paths were searched with the potential PET-MAD (PET-MAD-S 1.6, learned from r²SCAN without spin), with D3(BJ) added. From 1 choice of reacting atoms it relaxed 102 poses with the bonds half made, tried to climb from 8 of them to saddles, and drove the bonds from 10 other starts, and found 13 paths, repeats included. 5 of the lowest paths were then tried in DFT. The record gives one that runs downhill from the gas if there is one, and otherwise the lowest, preferring those without side reactions. Each saddle has a negative curvature in DFT, and was followed down on both sides. A lower path, or another reaction altogether, may exist. Any barrier between the gas and the path's start wasn't searched for in DFT.", "zero_point_terms": "They are harmonic, from the vibrations of 9 atoms at and around the reacting bonds, with all the others held. Each is for r²SCAN+rVV10's own states, and needn't suit a method whose value is between others. ", "warnings": "The optimiser's points go through the program's interface for dynamics, which can warn of a trajectory's energy whenever the search jumps to an unrelated structure. A real change of electronic state at a given structure shows against its single point, and is then listed as a doubt."}, "known_errors": ["This sort of step hasn't been checked against measurements. Where 17 of our saddles' energies from the gas were set against experiments, mostly for small molecules on silicon and metals, r²SCAN+rVV10 was off by 0.38 eV on average (70% of their mean size), and too low in 16. On the same structures the error was 0.30 eV (55%) in rev-vdW-DF2, 0.28 eV (51%) in RPBE.", "In 94 random steps of this kind, a second search with two to four times the tries found a path more than 0.1 eV lower, or one with no barrier, in 6, where barriers averaged 1.0 eV. Six slower ones hadn't ended, and neither search can find a mechanism that wasn't among its routes.", "On our structures, mostly of non-metals, VASP's single points repeated 133 of r²SCAN+rVV10's barriers to 0.008 eV on average (1% of their mean size), and 159 reaction energies to 0.012 eV (1%). A finer k-mesh moved such values by under 0.01 eV on average (under 1%), and by 0.17 eV at most.", "Energies are electronic ones, extrapolated to no smearing, with no zero-point, thermal or entropy terms and no spin–orbit coupling. They hold for this slab and coverage, and the slab's size wasn't varied for this case."], "reacting_bonds": {"site_and_mechanism": "the Ge atom enters the Si–H bond", "bonds_to_form": ["Ge305–Si27", "Ge305–H303"], "bonds_to_break": ["Si27–H303"]}, "outcome": "One saddle was found on the path.", "values": [{"quantity": "barrier", "definition": "The energy of the saddle less that of the adsorbed complex. The path itself starts 0.07 eV above the latter, and no barrier between those two was calculated.", "eV": {"r²SCAN+rVV10": 0.22, "HSE06-D3(BJ)": 0.32, "rev-vdW-DF2": 0.31, "RPBE": 0.32, "ωB97M-V": 0.35}, "agreement": "The slab's 4 methods with dispersion span 0.13 eV, or 59% of r²SCAN+rVV10's value.", "zero_point_term_to_add_eV": {"r²SCAN+rVV10": -0.01}}, {"quantity": "saddle's energy from the gas", "definition": "The energy of the saddle less that of the reactants apart. It's negative where the saddle lies below the gas's level.", "eV": {"r²SCAN+rVV10": -0.75, "HSE06-D3(BJ)": -0.77, "rev-vdW-DF2": -0.55, "RPBE": 0.03, "ωB97M-V": -0.41}, "agreement": "The slab's 4 methods with dispersion agree on the sign, and span 0.36 eV, or 48% of r²SCAN+rVV10's value.", "zero_point_term_to_add_eV": {"r²SCAN+rVV10": 0.07}}, {"quantity": "reverse barrier", "definition": "The energy of the saddle less that of the path's end.", "eV": {"r²SCAN+rVV10": 1.37, "HSE06-D3(BJ)": 1.42, "rev-vdW-DF2": 1.27, "RPBE": 1.37, "ωB97M-V": 1.48}, "agreement": "The slab's 4 methods with dispersion span 0.21 eV, or 15% of r²SCAN+rVV10's value.", "zero_point_term_to_add_eV": {"r²SCAN+rVV10": -0.08}}, {"quantity": "adsorption energy", "definition": "The energy of the adsorbed complex less that of the reactants apart. It's negative where the gas binds, before it reacts. Only places near the reacting sites were searched.", "eV": {"r²SCAN+rVV10": -0.97, "HSE06-D3(BJ)": -1.09, "rev-vdW-DF2": -0.86, "RPBE": -0.29, "ωB97M-V": -0.76}, "agreement": "The slab's 4 methods with dispersion agree on the sign, and span 0.33 eV, or 34% of r²SCAN+rVV10's value. RPBE, without dispersion, has the same sign as r²SCAN+rVV10.", "zero_point_term_to_add_eV": {"r²SCAN+rVV10": 0.08}}, {"quantity": "reaction energy", "definition": "The energy of the path's end less that of the reactants apart. It's negative where the step releases energy. The product is the minimum in which this path ends, and may not be the lowest.", "eV": {"r²SCAN+rVV10": -2.12, "HSE06-D3(BJ)": -2.19, "rev-vdW-DF2": -1.82, "RPBE": -1.35, "ωB97M-V": -1.89}, "agreement": "The slab's 4 methods with dispersion agree on the sign, and span 0.37 eV, or 17% of r²SCAN+rVV10's value. RPBE, without dispersion, has the same sign as r²SCAN+rVV10.", "zero_point_term_to_add_eV": {"r²SCAN+rVV10": 0.15}}], "rate_constants": {"about": "log₁₀ of rates in s⁻¹ over one saddle at one site, by harmonic transition-state theory. Each takes its method's energies, and r²SCAN+rVV10's quantum vibrations of the atoms that the zero-point terms cover, with those under 50 cm⁻¹ raised to that. The spread is that of the methods with dispersion. It isn't the whole error, since tunnelling, other paths, anharmonic motion and the other atoms' entropy are left out. None is given where a barrier is too low for the theory, or from a molecule that the method binds by under 3kT. They haven't been checked against measurements, and aren't rates of growth or etching.", "tables": [{"of": "From the gas over the saddle. It's for a free site and an ideal gas at 1 Torr, and holds while adsorbed molecules mostly desorb again. None is given where they would mostly fill the site.", "rates": [{"celsius": 400, "log10_per_second": {"r²SCAN+rVV10": null, "HSE06-D3(BJ)": null, "rev-vdW-DF2": null, "RPBE": 1.2, "ωB97M-V": 4.4}}, {"celsius": 600, "log10_per_second": {"r²SCAN+rVV10": null, "HSE06-D3(BJ)": null, "rev-vdW-DF2": null, "RPBE": 1.4, "ωB97M-V": 4.0}}, {"celsius": 800, "log10_per_second": {"r²SCAN+rVV10": null, "HSE06-D3(BJ)": null, "rev-vdW-DF2": 4.4, "RPBE": 1.7, "ωB97M-V": 3.7}}, {"celsius": 1000, "log10_per_second": {"r²SCAN+rVV10": null, "HSE06-D3(BJ)": null, "rev-vdW-DF2": 4.1, "RPBE": 1.8, "ωB97M-V": 3.6}}]}, {"of": "From the adsorbed complex over the saddle. The molecule can desorb instead, so this doesn't rank gases by how readily they react. ", "rates": [{"celsius": 400, "log10_per_second": {"r²SCAN+rVV10": 10.8, "HSE06-D3(BJ)": 10.1, "rev-vdW-DF2": 10.2, "RPBE": 10.1, "ωB97M-V": 9.8}, "spread_in_decades": 1.0}, {"celsius": 600, "log10_per_second": {"r²SCAN+rVV10": 11.2, "HSE06-D3(BJ)": 10.6, "rev-vdW-DF2": 10.7, "RPBE": null, "ωB97M-V": 10.4}, "spread_in_decades": 0.8}, {"celsius": 800, "log10_per_second": {"r²SCAN+rVV10": 11.4, "HSE06-D3(BJ)": 11.0, "rev-vdW-DF2": 11.0, "RPBE": null, "ωB97M-V": 10.8}, "spread_in_decades": 0.6}, {"celsius": 1000, "log10_per_second": {"r²SCAN+rVV10": 11.6, "HSE06-D3(BJ)": 11.2, "rev-vdW-DF2": 11.2, "RPBE": null, "ωB97M-V": 11.1}, "spread_in_decades": 0.5}]}, {"of": "Backwards from the path's end over the saddle.", "rates": [{"celsius": 400, "log10_per_second": {"r²SCAN+rVV10": 3.3, "HSE06-D3(BJ)": 2.9, "rev-vdW-DF2": 4.1, "RPBE": 3.3, "ωB97M-V": 2.5}, "spread_in_decades": 1.6}, {"celsius": 600, "log10_per_second": {"r²SCAN+rVV10": 5.6, "HSE06-D3(BJ)": 5.3, "rev-vdW-DF2": 6.2, "RPBE": 5.6, "ωB97M-V": 4.9}, "spread_in_decades": 1.3}, {"celsius": 800, "log10_per_second": {"r²SCAN+rVV10": 7.0, "HSE06-D3(BJ)": 6.8, "rev-vdW-DF2": 7.5, "RPBE": 7.0, "ωB97M-V": 6.5}, "spread_in_decades": 1.0}, {"celsius": 1000, "log10_per_second": {"r²SCAN+rVV10": 8.0, "HSE06-D3(BJ)": 7.8, "rev-vdW-DF2": 8.4, "RPBE": 8.0, "ωB97M-V": 7.6}, "spread_in_decades": 0.8}]}]}, "states": {"about": "All of these are r²SCAN+rVV10's, unless a key names another method. An atom's number is its place in the cell, and a bonded neighbour is any atom within about 1.3 times the sum of the covalent radii, which at a saddle can be a mere contact. Energies count from the surface before the step, with any arriving gas far away. An imaginary wavenumber is from DFT's curvature along a direction that the optimiser's model gave, so its size is a lower limit. Stiff vibrations are the harmonic ones above 1300 cm⁻¹, of the atoms around the reacting bonds alone. Bader's charges are left out where their basins were doubtful, and on a slab with covalent bonds between like atoms, where their signs can mislead. Löwdin's are on another scale, and are too positive by the electrons that their orbitals miss, as their mean shows. A slab's gap and edges are those of the whole thin slab at its k-points, surface states and underside included, so they aren't the material's own. Those points omit Γ, so they can overstate even the slab's gap, and serve only to compare states. Where a molecule has no bound empty level, its LUMO is a state of its box. The dipole is the whole cell's, and is positive where its positive end is on top.", "in_order": [{"state": "the surface before the step", "is": "a minimum", "lengths_Å": {"Si27–H303": 1.5}, "stiff_vibrations_per_cm": [2137, 2161], "bonded_neighbours_Å": {"Si27": "H303 1.50, Si59 2.34, Si3 2.36, Si58 2.36", "H303": "Si27 1.50"}, "loewdin_charges_e": {"Si27": 0.14, "H303": -0.05, "mean of all atoms": 0.04}, "gap_eV": {"r²SCAN+rVV10": 1.98, "HSE06-D3(BJ)": 2.43}, "band_edges_from_the_vacuum_eV": {"r²SCAN+rVV10": {"highest_filled": -5.4, "lowest_empty": -3.42}, "HSE06-D3(BJ)": {"highest_filled": -5.65, "lowest_empty": -3.22}}, "dipole_e_Å": 0.44}, {"state": "the arriving gas", "is": "a molecule of GeH₂", "stiff_vibrations_per_cm": [1905, 1916], "bonded_neighbours_Å": {"Ge305": "H306 1.59, H307 1.59"}, "loewdin_charges_e": {"Ge305": 0.25, "mean of all atoms": 0.04}, "homo_lumo_gap_eV": {"r²SCAN+rVV10": 2.47, "HSE06-D3(BJ)": 3.18}}, {"state": "the adsorbed complex", "is": "a minimum off the path, the lowest that was found with the gas whole, which may lie at another site", "energy_eV": -0.97, "lengths_Å": {"Ge305–Si2": 2.8, "Ge305–Si3": 2.91}, "stiff_vibrations_per_cm": [1924, 1951, 1971, 2140], "bonded_neighbours_Å": {"Si2": "H270 1.54, Si30 2.34, Si26 2.35, Si1 2.44, Ge305 2.80", "Si3": "H271 1.52, Si31 2.35, Si27 2.35, Si4 2.43, Ge305 2.91", "Ge305": "H306 1.57, H307 1.57, Si2 2.80, Si3 2.91"}, "loewdin_charges_e": {"Si2": 0.17, "Si3": 0.17, "Ge305": 0.05, "mean of all atoms": 0.04}, "gap_eV": {"r²SCAN+rVV10": 1.81, "HSE06-D3(BJ)": 2.24}, "dipole_e_Å": 0.31, "other_bonds_since_the_reactants": "Si2–Ge305 and Si3–Ge305 formed"}, {"state": "the path's start", "is": "a minimum", "energy_eV": -0.9, "lengths_Å": {"Ge305–Si27": 2.6, "Ge305–H303": 1.87, "Si27–H303": 1.6}}, {"state": "the saddle", "is": "a saddle", "energy_eV": -0.75, "lengths_Å": {"Ge305–Si27": 2.39, "Ge305–H303": 1.7, "Si27–H303": 1.89}, "angles_deg": {"H303–Si27–Ge305": 45, "Si27–H303–Ge305": 84}, "imaginary_wavenumber_per_cm": 385, "stiff_vibrations_per_cm": [1537, 2045, 2084, 2167], "bonded_neighbours_Å": {"Si27": "H303 1.89, Si3 2.36, Si58 2.37, Si59 2.38, Ge305 2.39", "H303": "Ge305 1.70, Si27 1.89", "Ge305": "H306 1.54, H307 1.54, H303 1.70, Si27 2.39"}, "loewdin_charges_e": {"Si27": 0.18, "H303": -0.01, "Ge305": 0.07, "mean of all atoms": 0.04}, "gap_eV": {"r²SCAN+rVV10": 1.84, "HSE06-D3(BJ)": 2.26}, "dipole_e_Å": 0.45}, {"state": "the path's end", "is": "a minimum", "energy_eV": -2.12, "lengths_Å": {"Ge305–Si27": 2.39, "Ge305–H303": 1.52, "Si27–H303": 3.29}, "stiff_vibrations_per_cm": [2114, 2125, 2139, 2163], "bonded_neighbours_Å": {"Si27": "Si59 2.35, Si3 2.35, Si58 2.37, Ge305 2.39", "H303": "Ge305 1.52", "Ge305": "H303 1.52, H306 1.53, H307 1.53, Si27 2.39"}, "loewdin_charges_e": {"Si27": 0.02, "H303": -0.04, "Ge305": 0.24, "mean of all atoms": 0.04}, "gap_eV": {"r²SCAN+rVV10": 1.97, "HSE06-D3(BJ)": 2.43}, "dipole_e_Å": 0.42}]}, "structures": {"about": "Positions in Å of the reacting groups and the atoms that hold them, with the vacuum along +z. The slab is periodic in its plane, so two bonded atoms may be printed a cell apart. The minima and saddles are r²SCAN+rVV10's.", "the path's start": "Si3 8.45 15.45 15.02; Si27 7.71 13.58 13.79; Si58 5.73 13.48 12.49; Si59 9.59 13.37 12.36; H303 7.92 12.18 14.53; Ge305 6.61 12.41 15.84; H306 6.11 11.06 15.21; H307 7.80 11.81 16.68", "the saddle": "Si3 8.43 15.49 15.00; Si27 7.70 13.59 13.81; Si58 5.74 13.49 12.49; Si59 9.58 13.37 12.37; H303 7.98 11.76 14.21; Ge305 7.07 12.13 15.60; H306 6.08 11.03 15.20; H307 8.19 11.49 16.44", "the path's end": "Si3 8.40 15.48 14.96; Si27 7.75 13.54 13.82; Si58 5.77 13.48 12.51; Si59 9.60 13.37 12.37; H303 8.98 11.13 15.69; Ge305 7.76 12.04 15.67; H306 6.49 11.19 15.74; H307 7.81 12.90 16.93"}, "run_times": ["relaxations with the learned potential PET-MAD and D3(BJ) (304 atoms): 45 s on 8 vCPUs (AMD EPYC).", "search for the step's paths with the learned potential PET-MAD and D3(BJ) (307 atoms): 2,790 s on 16 vCPUs (Intel Xeon).", "r²SCAN+rVV10 relaxation in our DFT code, with the learned potential PET-MAD choosing the steps, 4 runs (304 to 307 atoms): 125 to 317 s each on 16 vCPUs (AMD EPYC).", "a run of our DFT code that needed more memory, 9 runs (304 to 307 atoms): 136 to 462 s each on 16 vCPUs (AMD EPYC, Intel Xeon).", "r²SCAN+rVV10 single point in our DFT code, with a search for lower electronic states, 7 runs (304 to 307 atoms): 172 to 420 s each on 32 vCPUs (AMD EPYC, Intel Xeon).", "r²SCAN+rVV10 relaxation of a molecule in our DFT code, with the learned potential PET-MAD choosing the steps (3 atoms): 18 s on 8 vCPUs (AMD EPYC).", "r²SCAN+rVV10 single point of a molecule in our DFT code, with a search for lower electronic states (3 atoms): 21 s on 8 vCPUs (AMD EPYC).", "r²SCAN+rVV10 search for saddles and their ends in our DFT code, with the learned potential PET-MAD choosing the steps (307 atoms): 4,124 s on 16 vCPUs (AMD EPYC).", "rev-vdW-DF2 single point of a molecule in our DFT code, with a search for lower electronic states (3 atoms): 18 s on 8 vCPUs (AMD EPYC).", "RPBE single point of a molecule in our DFT code, with a search for lower electronic states (3 atoms): 14 s on 8 vCPUs (AMD EPYC).", "HSE06-D3(BJ) single point of a molecule in our DFT code, with a search for lower electronic states (3 atoms): 18 s on 8 vCPUs (AMD EPYC).", "ωB97M-V single point of a molecule in our DFT code, with a search for lower electronic states (3 atoms): 42 s on 8 vCPUs (AMD EPYC).", "rev-vdW-DF2 single point in our DFT code, with a search for lower electronic states (304 atoms): 166 s on 32 vCPUs (AMD EPYC).", "RPBE single point in our DFT code, with a search for lower electronic states (304 atoms): 192 s on 16 vCPUs (AMD EPYC).", "HSE06-D3(BJ) single point in our DFT code, with a search for lower electronic states (304 atoms): 53 s on one H200.", "ωB97M-V single point in our DFT code, with a search for lower electronic states (304 atoms): 227 s on one H200.", "rev-vdW-DF2 single points on 3 structures in our DFT code, with a search for lower electronic states (307 atoms): 588 s on 32 vCPUs (Intel Xeon).", "RPBE single points on 3 structures in our DFT code, with a search for lower electronic states (307 atoms): 874 s on 16 vCPUs (AMD EPYC).", "HSE06-D3(BJ) single points on 3 structures in our DFT code, with a search for lower electronic states (307 atoms): 139 s on one H200.", "ωB97M-V single points on 3 structures in our DFT code, with a search for lower electronic states (307 atoms): 730 s on one H200.", "r²SCAN+rVV10 force constants by finite differences in our DFT code, 4 runs (304 to 307 atoms): 1,474 to 3,978 s each on 16 vCPUs (AMD EPYC, Intel Xeon).", "r²SCAN+rVV10 force constants by finite differences in our DFT code (3 atoms): 59 s on 8 vCPUs (Intel Xeon)."]}